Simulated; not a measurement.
{"series": "Oxygen vacancies in amorphous In–Sn oxide (In:Sn = 1:1)", "what_changes": "the site, named by the metals about the O that was taken out", "about": "These values are gathered from the members' own records, and the series may have further members that aren't given here. A pair of members is compared in the methods that have both. The methods disagree on it if two put it in opposite orders, each by more than any stated margin, and it's otherwise too close to tell if one is within that margin. Signs are counted likewise. A percentage is null where the mean size is within the margin. Agreement between methods doesn't show that they're right.", "quantities": [{"quantity": "the level (+2/0) from the conduction edge, in eV", "methods_and_checks": ["Plane-wave PAW DFT, in periodic amorphous cells of 52 to 72 metal atoms that a learned potential quenched and r²SCAN relaxed. r²SCAN found the structures, and the hybrids are single points there. DD-PBE0 has 1/ε∞ of exact exchange, and HISS is a double range-separated hybrid. \"HSE06, relaxed\" is no single point, but has each structure converged again in HSE06. At each charge DFT relaxed starting structures about the site, and for a full shell that stayed there a learned potential proposed more. The lowest form at the site was taken, which needn't be the lowest in the cell. Where hops were searched, it then settled, step by step, into any lower minimum that it reaches with its electrons kept, either over less than 0.2 eV or, if that minimum is no hop away, by a way no higher than its lowest hop. Values are for the settled form unless they say otherwise. A vacancy lies at that O site of the perfect film which is left over when all O are matched to those by the least movement, so it can move while trapped electrons stay on some of the same metals. An ionised one often settles at another site, and its main level then includes that move. Annealing, which wasn't done, would let an ionised one find lower sites and the glass close up further about it, and so raise its levels. Where no other start held two electrons, some moved metals or an O by 1 to 3 Å to make room for them, and how fast such a form arises is unknown. A formation energy has the Fermi level at the conduction edge, counts O from ½O₂ and H from ½H₂ at rest, and has Kumagai and Oba's correction for a charge's images. A level (q/q′) is the Fermi level at which those charges tie. Levels are counted from the same method's conduction edge in the perfect cell, with its atoms at rest, so a negative one is in the gap and a positive one in the band. A site that has no such form, as one that traps nothing, has no value. A random sample of defects was repeated, across some tens of amorphous oxides of In or Sn with various other cations. From each method's conduction edge, 136 levels lay on average 0.53 eV higher in r²SCAN than in the RPA with G₀W₀'s edge, and 0.38 higher in HSE06 (20 and 14% of G₀W₀'s gap). DD-PBE0's and HISS's differed from the RPA's by 2 and 4% of it (root mean squares), though their gaps are 19 and 23% wider. None of those was a one-electron level, or that of a hydroxyl's own search. Shallow forms may ionise in a larger cell. Nothing that this method gives for defects in this film has been checked against measurements. Against six measured amorphous oxides with Sn or Mg, HSE06's gaps were on average 31% too narrow, and HISS's and DD-PBE0's 12 and 15% off (root mean squares). What follows is of the same method in oxides of In, Ga and Zn alone. We found no measured thermodynamic level or formation energy of this defect in an amorphous film, so those and their trends with composition are unchecked. In crystalline ZnO, each method makes the vacancy deep, with no stable +1 charge, as is observed. Its filled level's depth there was 32% (1.0 eV) less than its absorption peak's energy in HSE06, which misses our bar of 0.8 eV, and 9 to 11% less in DD-PBE0 and HISS. With no bar set, 53 neutral vacancies' filled levels in amorphous InGaZnO₄ were compared with the mean optical depths of states in two sorts of transistor, which were put down to vacancies only by comparison with DFT. On average HSE06's were 17 and 31% too shallow, DD-PBE0's 36 and 13% too deep, and HISS's within 15%. HSE06's gap of amorphous InGaZnO₄ is 21% under measured ones, and DD-PBE0's and HISS's are 8 to 9% over."], "members": [{"member": "cell 1, site 136 (InSn2)", "r²SCAN": 0.82, "HSE06": 0.82, "DD-PBE0": 0.51, "HISS": 0.7, "HSE06, relaxed": 0.79}, {"member": "cell 1, site 144 (InSn2)", "r²SCAN": 0.8, "HSE06": 0.67, "DD-PBE0": 0.36, "HISS": 0.37, "HSE06, relaxed": 0.63}, {"member": "cell 2, site 64 (In2Sn)", "note": "Its defect led to a lower form of the cell.", "r²SCAN": 0.05, "HSE06": -0.05, "DD-PBE0": -0.36, "HISS": -0.35, "HSE06, relaxed": -0.1}, {"member": "cell 2, site 89 (In2Sn2)", "r²SCAN": 0.42, "HSE06": 0.37, "DD-PBE0": 0.06, "HISS": 0.15, "HSE06, relaxed": 0.33}, {"member": "cell 3, site 122 (In2Sn)", "note": "Its trapped form is shallow in r²SCAN.", "r²SCAN": 0.43, "DD-PBE0": -0.01, "HISS": -0.03}, {"member": "cell 3, site 137 (In2Sn2)", "r²SCAN": 0.15, "HSE06": -0.05, "DD-PBE0": -0.36, "HISS": -0.48, "HSE06, relaxed": -0.09}, {"member": "cell 4, site 102 (In2Sn)", "r²SCAN": 0.45, "HSE06": 0.28, "DD-PBE0": -0.02, "HISS": -0.1}, {"member": "cell 4, site 80 (In2Sn2)", "note": "Its trapped form is shallow in r²SCAN.", "r²SCAN": 0.72, "HSE06": 0.62, "DD-PBE0": 0.32, "HISS": 0.4}, {"member": "cell 5, site 134 (InSn3)", "note": "Its trapped form is shallow in r²SCAN.", "r²SCAN": 0.35, "HSE06": 0.28, "DD-PBE0": -0.02, "HISS": 0.05, "HSE06, relaxed": 0.27}, {"member": "cell 5, site 84 (In2Sn)", "r²SCAN": 0.41, "HSE06": 0.28, "DD-PBE0": -0.03, "HISS": -0.02, "HSE06, relaxed": 0.26}, {"member": "cell 6, site 133 (InSn2)", "DD-PBE0": -0.08, "HSE06, relaxed": 0.2}, {"member": "cell 6, site 95 (In2Sn)", "r²SCAN": 1.24, "HSE06": 1.12, "DD-PBE0": 0.81, "HISS": 0.87, "HSE06, relaxed": 1.05}]}, {"quantity": "the level (+2/0) from the conduction edge once each charge has made the most downhill of its lowest few hops, if any, in eV", "methods_and_checks": ["Plane-wave PAW DFT, in periodic amorphous cells of 52 to 72 metal atoms that a learned potential quenched and r²SCAN relaxed. r²SCAN found the structures, and the hybrids are single points there. DD-PBE0 has 1/ε∞ of exact exchange, and HISS is a double range-separated hybrid. \"HSE06, relaxed\" is no single point, but has each structure converged again in HSE06. At each charge DFT relaxed starting structures about the site, and for a full shell that stayed there a learned potential proposed more. The lowest form at the site was taken, which needn't be the lowest in the cell. Where hops were searched, it then settled, step by step, into any lower minimum that it reaches with its electrons kept, either over less than 0.2 eV or, if that minimum is no hop away, by a way no higher than its lowest hop. Values are for the settled form unless they say otherwise. A vacancy lies at that O site of the perfect film which is left over when all O are matched to those by the least movement, so it can move while trapped electrons stay on some of the same metals. An ionised one often settles at another site, and its main level then includes that move. Annealing, which wasn't done, would let an ionised one find lower sites and the glass close up further about it, and so raise its levels. Where no other start held two electrons, some moved metals or an O by 1 to 3 Å to make room for them, and how fast such a form arises is unknown. A formation energy has the Fermi level at the conduction edge, counts O from ½O₂ and H from ½H₂ at rest, and has Kumagai and Oba's correction for a charge's images. A level (q/q′) is the Fermi level at which those charges tie. Levels are counted from the same method's conduction edge in the perfect cell, with its atoms at rest, so a negative one is in the gap and a positive one in the band. A site that has no such form, as one that traps nothing, has no value. A random sample of defects was repeated, across some tens of amorphous oxides of In or Sn with various other cations. From each method's conduction edge, 136 levels lay on average 0.53 eV higher in r²SCAN than in the RPA with G₀W₀'s edge, and 0.38 higher in HSE06 (20 and 14% of G₀W₀'s gap). DD-PBE0's and HISS's differed from the RPA's by 2 and 4% of it (root mean squares), though their gaps are 19 and 23% wider. None of those was a one-electron level, or that of a hydroxyl's own search. Shallow forms may ionise in a larger cell. Nothing that this method gives for defects in this film has been checked against measurements. Against six measured amorphous oxides with Sn or Mg, HSE06's gaps were on average 31% too narrow, and HISS's and DD-PBE0's 12 and 15% off (root mean squares). What follows is of the same method in oxides of In, Ga and Zn alone. We found no measured thermodynamic level or formation energy of this defect in an amorphous film, so those and their trends with composition are unchecked. In crystalline ZnO, each method makes the vacancy deep, with no stable +1 charge, as is observed. Its filled level's depth there was 32% (1.0 eV) less than its absorption peak's energy in HSE06, which misses our bar of 0.8 eV, and 9 to 11% less in DD-PBE0 and HISS. With no bar set, 53 neutral vacancies' filled levels in amorphous InGaZnO₄ were compared with the mean optical depths of states in two sorts of transistor, which were put down to vacancies only by comparison with DFT. On average HSE06's were 17 and 31% too shallow, DD-PBE0's 36 and 13% too deep, and HISS's within 15%. HSE06's gap of amorphous InGaZnO₄ is 21% under measured ones, and DD-PBE0's and HISS's are 8 to 9% over."], "members": [{"member": "cell 1, site 136 (InSn2)", "r²SCAN": 0.82, "HSE06": 0.82, "DD-PBE0": 0.51, "HISS": 0.7, "HSE06, relaxed": 0.79}, {"member": "cell 1, site 144 (InSn2)", "r²SCAN": 0.95, "HSE06": 0.77, "DD-PBE0": 0.46, "HISS": 0.46, "HSE06, relaxed": 0.7}, {"member": "cell 2, site 64 (In2Sn)", "note": "Its defect led to a lower form of the cell.", "r²SCAN": 0.79, "HSE06": 0.68, "DD-PBE0": 0.37, "HISS": 0.41, "HSE06, relaxed": 0.63}, {"member": "cell 2, site 89 (In2Sn2)", "r²SCAN": 0.64, "HSE06": 0.5, "DD-PBE0": 0.19, "HISS": 0.19}, {"member": "cell 3, site 122 (In2Sn)", "note": "Its trapped form is shallow in r²SCAN.", "r²SCAN": 0.63, "HSE06": 0.53, "HISS": 0.21, "HSE06, relaxed": 0.48}, {"member": "cell 3, site 137 (In2Sn2)", "r²SCAN": 0.6, "HSE06": 0.4, "DD-PBE0": 0.09, "HISS": 0.01, "HSE06, relaxed": 0.36}, {"member": "cell 4, site 102 (In2Sn)", "r²SCAN": 0.58, "HSE06": 0.38, "DD-PBE0": 0.07, "HISS": -0.05, "HSE06, relaxed": 0.33}, {"member": "cell 4, site 80 (In2Sn2)", "note": "Its trapped form is shallow in r²SCAN.", "r²SCAN": 0.87, "HSE06": 0.73, "DD-PBE0": 0.43, "HISS": 0.44}, {"member": "cell 5, site 134 (InSn3)", "note": "Its trapped form is shallow in r²SCAN.", "r²SCAN": 0.99, "HSE06": 0.91, "DD-PBE0": 0.61, "HISS": 0.66, "HSE06, relaxed": 0.87}, {"member": "cell 5, site 84 (In2Sn)", "r²SCAN": 0.41, "HSE06": 0.28, "DD-PBE0": -0.03, "HISS": -0.02, "HSE06, relaxed": 0.26}, {"member": "cell 6, site 133 (InSn2)", "DD-PBE0": -0.08, "HSE06, relaxed": 0.2}, {"member": "cell 6, site 95 (In2Sn)", "DD-PBE0": -0.01, "HISS": -0.03, "HSE06, relaxed": 0.2}]}, {"quantity": "the level (+2/0) from the conduction edge with both charges at the chosen site, before any settling elsewhere, in eV", "methods_and_checks": ["Plane-wave PAW DFT, in periodic amorphous cells of 52 to 72 metal atoms that a learned potential quenched and r²SCAN relaxed. r²SCAN found the structures, and the hybrids are single points there. DD-PBE0 has 1/ε∞ of exact exchange, and HISS is a double range-separated hybrid. \"HSE06, relaxed\" is no single point, but has each structure converged again in HSE06. At each charge DFT relaxed starting structures about the site, and for a full shell that stayed there a learned potential proposed more. The lowest form at the site was taken, which needn't be the lowest in the cell. Where hops were searched, it then settled, step by step, into any lower minimum that it reaches with its electrons kept, either over less than 0.2 eV or, if that minimum is no hop away, by a way no higher than its lowest hop. Values are for the settled form unless they say otherwise. A vacancy lies at that O site of the perfect film which is left over when all O are matched to those by the least movement, so it can move while trapped electrons stay on some of the same metals. An ionised one often settles at another site, and its main level then includes that move. Annealing, which wasn't done, would let an ionised one find lower sites and the glass close up further about it, and so raise its levels. Where no other start held two electrons, some moved metals or an O by 1 to 3 Å to make room for them, and how fast such a form arises is unknown. A formation energy has the Fermi level at the conduction edge, counts O from ½O₂ and H from ½H₂ at rest, and has Kumagai and Oba's correction for a charge's images. A level (q/q′) is the Fermi level at which those charges tie. Levels are counted from the same method's conduction edge in the perfect cell, with its atoms at rest, so a negative one is in the gap and a positive one in the band. A site that has no such form, as one that traps nothing, has no value. A random sample of defects was repeated, across some tens of amorphous oxides of In or Sn with various other cations. From each method's conduction edge, 136 levels lay on average 0.53 eV higher in r²SCAN than in the RPA with G₀W₀'s edge, and 0.38 higher in HSE06 (20 and 14% of G₀W₀'s gap). DD-PBE0's and HISS's differed from the RPA's by 2 and 4% of it (root mean squares), though their gaps are 19 and 23% wider. None of those was a one-electron level, or that of a hydroxyl's own search. Shallow forms may ionise in a larger cell. Nothing that this method gives for defects in this film has been checked against measurements. Against six measured amorphous oxides with Sn or Mg, HSE06's gaps were on average 31% too narrow, and HISS's and DD-PBE0's 12 and 15% off (root mean squares). What follows is of the same method in oxides of In, Ga and Zn alone. We found no measured thermodynamic level or formation energy of this defect in an amorphous film, so those and their trends with composition are unchecked. In crystalline ZnO, each method makes the vacancy deep, with no stable +1 charge, as is observed. Its filled level's depth there was 32% (1.0 eV) less than its absorption peak's energy in HSE06, which misses our bar of 0.8 eV, and 9 to 11% less in DD-PBE0 and HISS. With no bar set, 53 neutral vacancies' filled levels in amorphous InGaZnO₄ were compared with the mean optical depths of states in two sorts of transistor, which were put down to vacancies only by comparison with DFT. On average HSE06's were 17 and 31% too shallow, DD-PBE0's 36 and 13% too deep, and HISS's within 15%. HSE06's gap of amorphous InGaZnO₄ is 21% under measured ones, and DD-PBE0's and HISS's are 8 to 9% over."], "members": [{"member": "cell 1, site 136 (InSn2)", "r²SCAN": 0.72, "DD-PBE0": 0.27, "HISS": 0.24}, {"member": "cell 1, site 144 (InSn2)", "r²SCAN": 0.4, "HSE06": 0.2, "DD-PBE0": -0.12, "HISS": -0.25, "HSE06, relaxed": 0.17}, {"member": "cell 2, site 64 (In2Sn)", "note": "Its defect led to a lower form of the cell.", "r²SCAN": 0.05, "HSE06": -0.05, "DD-PBE0": -0.36, "HISS": -0.35, "HSE06, relaxed": -0.1}, {"member": "cell 2, site 89 (In2Sn2)", "r²SCAN": 0.42, "HSE06": 0.37, "DD-PBE0": 0.06, "HISS": 0.15, "HSE06, relaxed": 0.33}, {"member": "cell 3, site 122 (In2Sn)", "note": "Its trapped form is shallow in r²SCAN.", "r²SCAN": 0.43, "DD-PBE0": -0.01, "HISS": -0.03}, {"member": "cell 3, site 137 (In2Sn2)", "r²SCAN": 0.15, "HSE06": -0.05, "DD-PBE0": -0.36, "HISS": -0.48, "HSE06, relaxed": -0.09}, {"member": "cell 4, site 102 (In2Sn)", "r²SCAN": 0.45, "HSE06": 0.28, "DD-PBE0": -0.02, "HISS": -0.1}, {"member": "cell 4, site 80 (In2Sn2)", "note": "Its trapped form is shallow in r²SCAN.", "r²SCAN": 0.45, "HSE06": 0.36, "DD-PBE0": 0.06, "HISS": 0.11}, {"member": "cell 5, site 134 (InSn3)", "note": "Its trapped form is shallow in r²SCAN.", "r²SCAN": 0.35, "HSE06": 0.28, "DD-PBE0": -0.02, "HISS": 0.05, "HSE06, relaxed": 0.27}, {"member": "cell 5, site 84 (In2Sn)", "r²SCAN": 0.25, "HSE06": 0.0, "DD-PBE0": -0.31, "HISS": -0.45, "HSE06, relaxed": -0.05}, {"member": "cell 6, site 133 (InSn2)", "r²SCAN": 0.41, "HSE06": 0.19, "DD-PBE0": -0.13, "HISS": -0.26, "HSE06, relaxed": 0.15}, {"member": "cell 6, site 95 (In2Sn)", "r²SCAN": -0.24, "HSE06": -0.35, "DD-PBE0": -0.67, "HISS": -0.69, "HSE06, relaxed": -0.37}]}, {"quantity": "the formation energy at charge +2, in eV", "methods_and_checks": ["Plane-wave PAW DFT, in periodic amorphous cells of 52 to 72 metal atoms that a learned potential quenched and r²SCAN relaxed. r²SCAN found the structures, and the hybrids are single points there. DD-PBE0 has 1/ε∞ of exact exchange, and HISS is a double range-separated hybrid. \"HSE06, relaxed\" is no single point, but has each structure converged again in HSE06. At each charge DFT relaxed starting structures about the site, and for a full shell that stayed there a learned potential proposed more. The lowest form at the site was taken, which needn't be the lowest in the cell. Where hops were searched, it then settled, step by step, into any lower minimum that it reaches with its electrons kept, either over less than 0.2 eV or, if that minimum is no hop away, by a way no higher than its lowest hop. Values are for the settled form unless they say otherwise. A vacancy lies at that O site of the perfect film which is left over when all O are matched to those by the least movement, so it can move while trapped electrons stay on some of the same metals. An ionised one often settles at another site, and its main level then includes that move. Annealing, which wasn't done, would let an ionised one find lower sites and the glass close up further about it, and so raise its levels. Where no other start held two electrons, some moved metals or an O by 1 to 3 Å to make room for them, and how fast such a form arises is unknown. A formation energy has the Fermi level at the conduction edge, counts O from ½O₂ and H from ½H₂ at rest, and has Kumagai and Oba's correction for a charge's images. A level (q/q′) is the Fermi level at which those charges tie. Levels are counted from the same method's conduction edge in the perfect cell, with its atoms at rest, so a negative one is in the gap and a positive one in the band. A site that has no such form, as one that traps nothing, has no value. A random sample of defects was repeated, across some tens of amorphous oxides of In or Sn with various other cations. From each method's conduction edge, 136 levels lay on average 0.53 eV higher in r²SCAN than in the RPA with G₀W₀'s edge, and 0.38 higher in HSE06 (20 and 14% of G₀W₀'s gap). DD-PBE0's and HISS's differed from the RPA's by 2 and 4% of it (root mean squares), though their gaps are 19 and 23% wider. None of those was a one-electron level, or that of a hydroxyl's own search. Shallow forms may ionise in a larger cell. Nothing that this method gives for defects in this film has been checked against measurements. Against six measured amorphous oxides with Sn or Mg, HSE06's gaps were on average 31% too narrow, and HISS's and DD-PBE0's 12 and 15% off (root mean squares). What follows is of the same method in oxides of In, Ga and Zn alone. We found no measured thermodynamic level or formation energy of this defect in an amorphous film, so those and their trends with composition are unchecked. In crystalline ZnO, each method makes the vacancy deep, with no stable +1 charge, as is observed. Its filled level's depth there was 32% (1.0 eV) less than its absorption peak's energy in HSE06, which misses our bar of 0.8 eV, and 9 to 11% less in DD-PBE0 and HISS. With no bar set, 53 neutral vacancies' filled levels in amorphous InGaZnO₄ were compared with the mean optical depths of states in two sorts of transistor, which were put down to vacancies only by comparison with DFT. On average HSE06's were 17 and 31% too shallow, DD-PBE0's 36 and 13% too deep, and HISS's within 15%. HSE06's gap of amorphous InGaZnO₄ is 21% under measured ones, and DD-PBE0's and HISS's are 8 to 9% over."], "members": [{"member": "cell 1, site 136 (InSn2)", "note": "Its own metals are InSn3.", "r²SCAN": 1.64, "HSE06": 1.66, "DD-PBE0": 2.3, "HISS": 2.67, "HSE06, relaxed": 1.75}, {"member": "cell 1, site 144 (InSn2)", "note": "Its own metals are In2Sn.", "r²SCAN": 1.35, "HSE06": 1.45, "DD-PBE0": 2.09, "HISS": 2.53, "HSE06, relaxed": 1.55}, {"member": "cell 2, site 64 (In2Sn)", "note": "Its defect led to a lower form of the cell.", "r²SCAN": 2.32, "HSE06": 2.28, "DD-PBE0": 2.91, "HISS": 3.25, "HSE06, relaxed": 2.38}, {"member": "cell 2, site 89 (In2Sn2)", "r²SCAN": 3.0, "HSE06": 2.84, "DD-PBE0": 3.49, "HISS": 3.73, "HSE06, relaxed": 2.92}, {"member": "cell 3, site 122 (In2Sn)", "r²SCAN": 2.77, "HSE06": 2.85, "DD-PBE0": 3.5, "HISS": 3.97}, {"member": "cell 3, site 137 (In2Sn2)", "r²SCAN": 3.26, "HSE06": 3.41, "DD-PBE0": 4.05, "HISS": 4.65, "HSE06, relaxed": 3.47}, {"member": "cell 4, site 102 (In2Sn)", "r²SCAN": 2.0, "HSE06": 2.16, "DD-PBE0": 2.81, "HISS": 3.42, "HSE06, relaxed": 2.27}, {"member": "cell 4, site 80 (In2Sn2)", "note": "Its own metals are InSn3.", "r²SCAN": 2.18, "HSE06": 2.19, "DD-PBE0": 2.83, "HISS": 3.2, "HSE06, relaxed": 2.29}, {"member": "cell 5, site 134 (InSn3)", "r²SCAN": 2.68, "HSE06": 2.59, "DD-PBE0": 3.24, "HISS": 3.55, "HSE06, relaxed": 2.63}, {"member": "cell 5, site 84 (In2Sn)", "r²SCAN": 1.31, "HSE06": 1.3, "DD-PBE0": 1.95, "HISS": 2.35, "HSE06, relaxed": 1.33}, {"member": "cell 6, site 133 (InSn2)", "note": "Its own metals are Sn3.", "r²SCAN": 2.43, "HSE06": 2.57, "DD-PBE0": 3.21, "HISS": 3.74, "HSE06, relaxed": 2.63}, {"member": "cell 6, site 95 (In2Sn)", "note": "Its own metals are In2Sn2.", "r²SCAN": 1.08, "HSE06": 1.17, "DD-PBE0": 1.82, "HISS": 2.2, "HSE06, relaxed": 1.31}], "agreement": {"margin": 0.05, "all methods": {"on_each_member's_sign": {"agree": 12, "disagree": 0}, "on_each_pair's_order": {"agree": 58, "disagree": 4, "too_close_to_tell": 4}}, "HSE06 against r²SCAN": {"on_each_member's_sign": {"agree": 12, "disagree": 0}, "on_each_pair's_order": {"agree": 62, "disagree": 0, "too_close_to_tell": 4}, "mean_difference": 0.0375, "mean_absolute_difference_as_percent_of_the_mean_size": 4.0, "mean_absolute_difference_in_changes_between_members_as_percent_of_their_mean_size": 14.0}, "DD-PBE0 against r²SCAN": {"on_each_member's_sign": {"agree": 12, "disagree": 0}, "on_each_pair's_order": {"agree": 62, "disagree": 0, "too_close_to_tell": 4}, "mean_difference": 0.682, "mean_absolute_difference_as_percent_of_the_mean_size": 31.4, "mean_absolute_difference_in_changes_between_members_as_percent_of_their_mean_size": 13.9}, "HISS against r²SCAN": {"on_each_member's_sign": {"agree": 12, "disagree": 0}, "on_each_pair's_order": {"agree": 59, "disagree": 4, "too_close_to_tell": 3}, "mean_difference": 1.1, "mean_absolute_difference_as_percent_of_the_mean_size": 50.9, "mean_absolute_difference_in_changes_between_members_as_percent_of_their_mean_size": 29.3}, "HSE06, relaxed against r²SCAN": {"on_each_member's_sign": {"agree": 11, "disagree": 0}, "on_each_pair's_order": {"agree": 51, "disagree": 0, "too_close_to_tell": 4}, "mean_difference": 0.116, "mean_absolute_difference_as_percent_of_the_mean_size": 6.6, "mean_absolute_difference_in_changes_between_members_as_percent_of_their_mean_size": 16.2}}}, {"quantity": "the formation energy at charge 0, in eV", "methods_and_checks": ["Plane-wave PAW DFT, in periodic amorphous cells of 52 to 72 metal atoms that a learned potential quenched and r²SCAN relaxed. r²SCAN found the structures, and the hybrids are single points there. DD-PBE0 has 1/ε∞ of exact exchange, and HISS is a double range-separated hybrid. \"HSE06, relaxed\" is no single point, but has each structure converged again in HSE06. At each charge DFT relaxed starting structures about the site, and for a full shell that stayed there a learned potential proposed more. The lowest form at the site was taken, which needn't be the lowest in the cell. Where hops were searched, it then settled, step by step, into any lower minimum that it reaches with its electrons kept, either over less than 0.2 eV or, if that minimum is no hop away, by a way no higher than its lowest hop. Values are for the settled form unless they say otherwise. A vacancy lies at that O site of the perfect film which is left over when all O are matched to those by the least movement, so it can move while trapped electrons stay on some of the same metals. An ionised one often settles at another site, and its main level then includes that move. Annealing, which wasn't done, would let an ionised one find lower sites and the glass close up further about it, and so raise its levels. Where no other start held two electrons, some moved metals or an O by 1 to 3 Å to make room for them, and how fast such a form arises is unknown. A formation energy has the Fermi level at the conduction edge, counts O from ½O₂ and H from ½H₂ at rest, and has Kumagai and Oba's correction for a charge's images. A level (q/q′) is the Fermi level at which those charges tie. Levels are counted from the same method's conduction edge in the perfect cell, with its atoms at rest, so a negative one is in the gap and a positive one in the band. A site that has no such form, as one that traps nothing, has no value. A random sample of defects was repeated, across some tens of amorphous oxides of In or Sn with various other cations. From each method's conduction edge, 136 levels lay on average 0.53 eV higher in r²SCAN than in the RPA with G₀W₀'s edge, and 0.38 higher in HSE06 (20 and 14% of G₀W₀'s gap). DD-PBE0's and HISS's differed from the RPA's by 2 and 4% of it (root mean squares), though their gaps are 19 and 23% wider. None of those was a one-electron level, or that of a hydroxyl's own search. Shallow forms may ionise in a larger cell. Nothing that this method gives for defects in this film has been checked against measurements. Against six measured amorphous oxides with Sn or Mg, HSE06's gaps were on average 31% too narrow, and HISS's and DD-PBE0's 12 and 15% off (root mean squares). What follows is of the same method in oxides of In, Ga and Zn alone. We found no measured thermodynamic level or formation energy of this defect in an amorphous film, so those and their trends with composition are unchecked. In crystalline ZnO, each method makes the vacancy deep, with no stable +1 charge, as is observed. Its filled level's depth there was 32% (1.0 eV) less than its absorption peak's energy in HSE06, which misses our bar of 0.8 eV, and 9 to 11% less in DD-PBE0 and HISS. With no bar set, 53 neutral vacancies' filled levels in amorphous InGaZnO₄ were compared with the mean optical depths of states in two sorts of transistor, which were put down to vacancies only by comparison with DFT. On average HSE06's were 17 and 31% too shallow, DD-PBE0's 36 and 13% too deep, and HISS's within 15%. HSE06's gap of amorphous InGaZnO₄ is 21% under measured ones, and DD-PBE0's and HISS's are 8 to 9% over."], "members": [{"member": "cell 1, site 136 (InSn2)", "r²SCAN": 3.28, "HSE06": 3.29, "DD-PBE0": 3.32, "HISS": 4.06, "HSE06, relaxed": 3.32}, {"member": "cell 1, site 144 (InSn2)", "r²SCAN": 2.96, "HSE06": 2.8, "DD-PBE0": 2.82, "HISS": 3.27, "HSE06, relaxed": 2.81}, {"member": "cell 2, site 64 (In2Sn)", "note": "Its defect led to a lower form of the cell.", "r²SCAN": 2.42, "HSE06": 2.18, "DD-PBE0": 2.19, "HISS": 2.55, "HSE06, relaxed": 2.18}, {"member": "cell 2, site 89 (In2Sn2)", "r²SCAN": 3.85, "HSE06": 3.58, "DD-PBE0": 3.61, "HISS": 4.03, "HSE06, relaxed": 3.59}, {"member": "cell 3, site 122 (In2Sn)", "note": "Its trapped form is shallow in r²SCAN.", "r²SCAN": 3.63, "HSE06": 3.44, "DD-PBE0": 3.47, "HISS": 3.91, "HSE06, relaxed": 3.43}, {"member": "cell 3, site 137 (In2Sn2)", "r²SCAN": 3.57, "HSE06": 3.31, "DD-PBE0": 3.34, "HISS": 3.7, "HSE06, relaxed": 3.29}, {"member": "cell 4, site 102 (In2Sn)", "r²SCAN": 2.9, "HSE06": 2.73, "DD-PBE0": 2.76, "HISS": 3.22, "HSE06, relaxed": 2.73}, {"member": "cell 4, site 80 (In2Sn2)", "note": "Its trapped form is shallow in r²SCAN.", "r²SCAN": 3.62, "HSE06": 3.43, "DD-PBE0": 3.46, "HISS": 3.99}, {"member": "cell 5, site 134 (InSn3)", "note": "Its trapped form is shallow in r²SCAN.", "r²SCAN": 3.38, "HSE06": 3.16, "DD-PBE0": 3.19, "HISS": 3.66, "HSE06, relaxed": 3.17}, {"member": "cell 5, site 84 (In2Sn)", "r²SCAN": 2.13, "HSE06": 1.87, "DD-PBE0": 1.89, "HISS": 2.3, "HSE06, relaxed": 1.86}, {"member": "cell 6, site 133 (InSn2)", "r²SCAN": 3.36, "HSE06": 3.03, "DD-PBE0": 3.05, "HISS": 3.28, "HSE06, relaxed": 3.03}, {"member": "cell 6, site 95 (In2Sn)", "r²SCAN": 3.55, "HSE06": 3.41, "DD-PBE0": 3.44, "HISS": 3.93, "HSE06, relaxed": 3.41}], "agreement": {"margin": 0.05, "all methods": {"on_each_member's_sign": {"agree": 12, "disagree": 0}, "on_each_pair's_order": {"agree": 49, "disagree": 6, "too_close_to_tell": 11}}, "HSE06 against r²SCAN": {"on_each_member's_sign": {"agree": 12, "disagree": 0}, "on_each_pair's_order": {"agree": 57, "disagree": 2, "too_close_to_tell": 7}, "mean_difference": -0.202, "mean_absolute_difference_as_percent_of_the_mean_size": 6.3, "mean_absolute_difference_in_changes_between_members_as_percent_of_their_mean_size": 16.1}, "DD-PBE0 against r²SCAN": {"on_each_member's_sign": {"agree": 12, "disagree": 0}, "on_each_pair's_order": {"agree": 57, "disagree": 2, "too_close_to_tell": 7}, "mean_difference": -0.176, "mean_absolute_difference_as_percent_of_the_mean_size": 5.7, "mean_absolute_difference_in_changes_between_members_as_percent_of_their_mean_size": 16.6}, "HISS against r²SCAN": {"on_each_member's_sign": {"agree": 12, "disagree": 0}, "on_each_pair's_order": {"agree": 50, "disagree": 6, "too_close_to_tell": 10}, "mean_difference": 0.271, "mean_absolute_difference_as_percent_of_the_mean_size": 8.8, "mean_absolute_difference_in_changes_between_members_as_percent_of_their_mean_size": 37.5}, "HSE06, relaxed against r²SCAN": {"on_each_member's_sign": {"agree": 11, "disagree": 0}, "on_each_pair's_order": {"agree": 49, "disagree": 2, "too_close_to_tell": 4}, "mean_difference": -0.201, "mean_absolute_difference_as_percent_of_the_mean_size": 6.5, "mean_absolute_difference_in_changes_between_members_as_percent_of_their_mean_size": 17.9}}}, {"quantity": "the barrier of the lowest hop found at charge +2 (the vacancy moves), in eV"}, {"quantity": "the barrier of the lowest hop found at charge 0 (the vacancy moves), in eV"}]}